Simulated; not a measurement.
{"material": "amorphous SiO₂/largely crystalline HfO₂ with an oxide layer of 50% Mg and 50% Sr", "family": "dipole layers between amorphous silica and largely crystalline hafnia", "design": {"dopant": "Mg", "codopant": "Sr", "share": 50}, "added_cations_1e14_per_cm2": {"Mg": 3.63, "Sr": 3.63}, "method": "Learned potentials made this structure. NEP89 quenched the two films, and PET-MAD relaxed them, and then, with every mass set to 25 u, melted the middle of the stack at 5000 K, held it at 3200 K for 4.5 ps, cooled it to 1400 K in 9 ps and then to 100 K, and relaxed it. r²SCAN at 500 eV (PAW, Γ point, dipole correction) then relaxed it for up to 12 steps, towards 0.12 eV/Å. Atoms tagged 0 stayed where the potentials put them, and those tagged 2 moved as one body. The undoped stacks' and crystalline oxides' values were calculated beforehand in the DFT code, with the same PAW files. A threshold shift is the vacuum step of a blank, which is the same stack with a layer of HfO₂, less this stack's.", "check_against_measurements": "This method missed its check: for six elements, differences between mean shifts were 0.32 V off, where 0.25 was allowed and predicting no change gives 0.44. That supports a large change's direction, and not its size. The other quantities are unchecked. Measured with Sr alone, in other stacks: the most negative of five caps of unknown dose (Kirsch et al., Applied Physics Letters, 2008), whose shifts were 0.25 to 0.6 V in size (Sivasubramani et al., VLSI Symposium 2007).", "limits": "There is no silicon channel, gate metal or fixed charge, and the layer was put at the interface by hand. The potentials have no explicit long-range electrostatics. PET-MAD's energies favour large dipoles more than r²SCAN's do, so it probably exaggerates differences between layers. The slab's free faces can set its gap. The melt's height is fixed by an assumed volume for each oxide, which the added thickness mostly repeats.", "note": "This is one small glass. Its step scatters from glass to glass by 0.6 to 1.2 V, depending on the layer, so only the mean of many is a prediction. A state's shares are as the DFT code divides it among the atoms, and another division would give other shares.", "zero_of_the_shifts": "The blank only adds HfO₂ to HfO₂, which should shift nothing, yet its vacuum step lies 0.26 ± 0.05 V from that of the stack with no layer, for an unknown cause. So the zero of these shifts is unsure by about that much, and those from the blank were mostly more negative than the measured ones.", "threshold_shift_of_all_cells_V": {"mean": -0.717, "standard_error": 0.08, "cells": 128, "mean_from_the_stack_with_no_layer": -0.452}, "r2SCAN": {"vacuum_step_hafnia_less_silica_eV": -0.138, "slab_gap_eV": 4.278, "highest_filled_state_shares": {"O": 0.94, "Si": 0.0, "Hf": 0.04, "Sr": 0.01, "Mg": 0.01}, "lowest_empty_state_shares": {"O": 0.59, "Si": 0.12, "Hf": 0.24, "Sr": 0.04, "Mg": 0.02}, "threshold_shift_V": -1.691, "largest_force_left_eV_per_angstrom": 0.427, "dopants": {"Mg": {"effective_coordination_number": 4.04, "oxygen_bond_angstrom": 2.04, "share_of_its_oxygens_on_Si": 0.29, "share_of_its_oxygens_on_Hf": 0.76}, "Sr": {"effective_coordination_number": 5.76, "oxygen_bond_angstrom": 2.596, "share_of_its_oxygens_on_Si": 0.75, "share_of_its_oxygens_on_Hf": 0.44}}, "Si_O_Si_bridges": 41, "oxygens_on_one_Si": 14, "O_O_bonds": 0}, "structure_from_the_learned_potentials": {"cell_angstrom": [10.5, 10.5, 28.0], "elements": "O O Si O O Si O O O O Si Si O Si O O Si Si Si O Si O O O Si Si O O O O Si Si O O O O Si O O O O O Si O Si Si O Si O O O O Si O O O O O O O O Si O Si Si Si O O Si O O O O O Hf O O O O O O Hf Hf Hf Hf O Hf Hf O O O O O O O Hf O Hf O O O O O O Hf O Hf Hf O O Hf O Hf O O O O O Hf Hf Hf O O Hf O O O Hf O O O Hf Hf O O Hf O O O O Hf Hf O O O O Sr Mg O O O Sr O Mg Sr Mg Sr Mg O O", "tags": "1001110011011110011100101001010001101000000101000011000101100111111101012112212121111221111122222121122112221122212211111111222211122122121122221111111111111111", "positions_angstrom": [[8.739, 9.515, 12.028], [4.109, 6.675, 7.138], [1.584, 4.051, 7.661], [9.866, 9.183, 14.918], [7.159, 8.562, 14.486], [2.848, 3.538, 10.274], [2.352, 7.379, 5.384], [8.678, 5.124, 7.278], [4.457, 10.478, 10.0], [8.816, 3.513, 9.402], [1.629, 8.667, 6.105], [6.11, 7.71, 15.392], [6.104, 8.252, 16.895], [1.388, 8.86, 9.302], [7.138, 2.973, 11.503], [1.655, 8.47, 7.731], [7.398, 9.168, 8.194], [3.468, 6.949, 16.213], [7.829, 10.398, 11.056], [4.34, 4.063, 10.05], [3.836, 0.393, 5.963], [2.869, 3.189, 7.193], [2.826, 6.532, 12.34], [0.127, 3.354, 7.497], [3.492, 7.476, 11.25], [7.943, 5.652, 5.914], [7.91, 9.407, 5.094], [10.082, 7.468, 12.646], [6.96, 10.434, 7.274], [2.292, 7.944, 10.253], [5.672, 6.67, 7.558], [6.789, 10.482, 5.653], [5.194, 10.15, 5.413], [2.883, 2.032, 9.739], [6.374, 0.141, 11.779], [5.534, 3.272, 6.319], [10.234, 8.872, 11.796], [0.074, 8.82, 5.617], [6.182, 8.06, 8.253], [6.534, 6.389, 6.226], [7.602, 4.289, 5.042], [2.514, 9.981, 5.711], [3.943, 3.288, 5.963], [1.896, 10.39, 9.252], [9.007, 8.393, 5.82], [4.73, 10.266, 11.589], [3.984, 0.674, 7.568], [2.973, 6.073, 6.132], [8.116, 2.613, 6.945], [3.692, 1.853, 5.209], [9.767, 3.379, 11.901], [1.78, 4.352, 9.276], [9.042, 3.619, 7.792], [3.614, 4.779, 5.309], [7.008, 1.477, 5.009], [4.398, 6.744, 10.122], [8.846, 6.849, 5.267], [2.279, 3.708, 11.745], [7.863, 4.922, 13.037], [8.65, 8.45, 7.418], [5.913, 5.393, 8.526], [3.324, 0.644, 9.065], [8.721, 1.21, 10.712], [8.636, 2.82, 10.875], [6.571, 4.288, 12.362], [5.23, 5.39, 9.995], [10.452, 8.668, 10.108], [6.202, 5.406, 11.252], [7.038, 2.917, 5.778], [7.629, 9.609, 9.686], [1.665, 5.462, 6.883], [4.33, 8.721, 11.897], [0.568, 5.95, 22.985], [2.066, 1.072, 15.581], [0.35, 4.211, 18.761], [8.209, 7.691, 20.976], [5.488, 0.696, 21.171], [9.637, 1.798, 14.424], [8.253, 2.44, 22.931], [4.481, 9.378, 19.409], [0.563, 2.45, 22.99], [5.502, 7.696, 18.646], [4.004, 4.292, 18.116], [8.022, 5.228, 16.638], [9.218, 3.84, 14.038], [0.561, 9.453, 22.991], [6.961, 4.191, 22.558], [8.721, 7.735, 18.704], [7.274, 1.538, 18.031], [8.918, 7.286, 16.799], [7.205, 6.391, 18.638], [6.726, 1.168, 14.927], [8.209, 4.189, 20.973], [8.253, 9.436, 22.937], [5.488, 4.196, 21.168], [1.711, 7.701, 22.562], [0.238, 0.698, 21.174], [0.104, 0.684, 18.656], [2.958, 7.707, 20.975], [9.94, 2.462, 19.431], [7.756, 3.559, 15.483], [8.208, 0.688, 20.978], [5.488, 7.699, 21.17], [4.208, 2.858, 16.555], [3.128, 1.218, 17.3], [0.236, 7.701, 21.175], [4.373, 2.446, 21.457], [6.959, 7.691, 22.561], [4.428, 2.466, 19.224], [0.86, 3.632, 14.444], [1.709, 0.701, 22.565], [8.258, 5.935, 22.931], [9.624, 2.445, 21.46], [4.784, 5.808, 19.331], [5.812, 2.444, 22.985], [3.004, 9.452, 22.936], [9.45, 5.592, 14.969], [2.148, 4.84, 18.37], [6.295, 2.322, 16.499], [8.942, 7.548, 14.587], [0.444, 2.313, 15.957], [1.44, 2.352, 17.848], [2.068, 6.948, 15.481], [6.073, 0.376, 18.996], [2.959, 4.199, 20.972], [3.009, 5.951, 22.926], [3.006, 2.454, 22.934], [9.626, 5.945, 21.459], [7.052, 9.115, 19.044], [5.006, 0.496, 17.305], [6.466, 4.136, 17.644], [9.622, 9.448, 21.463], [6.958, 0.691, 22.562], [4.505, 7.636, 15.048], [5.815, 5.944, 22.982], [4.376, 5.948, 21.454], [9.806, 5.967, 19.298], [0.238, 4.196, 21.174], [0.905, 9.816, 12.325], [9.818, 9.405, 19.297], [1.714, 4.198, 22.56], [4.372, 9.448, 21.461], [5.811, 9.444, 22.989], [2.959, 0.705, 20.979], [9.876, 3.998, 17.068], [4.07, 0.785, 12.622], [0.702, 5.636, 11.393], [8.598, 0.248, 15.15], [6.832, 6.247, 15.39], [1.915, 10.308, 18.287], [3.557, 7.716, 17.657], [1.778, 9.061, 14.461], [9.821, 0.829, 16.887], [6.73, 4.664, 19.5], [1.222, 1.693, 12.659], [2.61, 8.67, 19.053], [3.184, 4.773, 14.073], [5.732, 1.66, 13.308], [5.396, 3.654, 13.253], [4.085, 5.466, 16.432]]}, "structure_after_r2SCAN": {"cell_angstrom": [10.5, 10.5, 28.0], "elements": "O O Si O O Si O O O O Si Si O Si O O Si Si Si O Si O O O Si Si O O O O Si Si O O O O Si O O O O O Si O Si Si O Si O O O O Si O O O O O O O O Si O Si Si Si O O Si O O O O O Hf O O O O O O Hf Hf Hf Hf O Hf Hf O O O O O O O Hf O Hf O O O O O O Hf O Hf Hf O O Hf O Hf O O O O O Hf Hf Hf O O Hf O O O Hf O O O Hf Hf O O Hf O O O O Hf Hf O O O O Sr Mg O O O Sr O Mg Sr Mg Sr Mg O O", "tags": "1001110011011110011100101001010001101000000101000011000101100111111101012112212121111221111122222121122112221122212211111111222211122122121122221111111111111111", "positions_angstrom": [[9.209, 9.586, 11.935], [4.109, 6.675, 7.138], [1.584, 4.051, 7.661], [10.448, 9.033, 14.795], [7.747, 8.41, 14.265], [3.019, 3.566, 10.228], [2.352, 7.379, 5.384], [8.678, 5.124, 7.278], [4.838, 10.668, 9.943], [8.9, 3.495, 9.408], [1.629, 8.667, 6.105], [6.796, 7.533, 15.239], [6.858, 8.082, 16.736], [1.76, 8.715, 9.321], [7.709, 2.7, 11.756], [1.655, 8.47, 7.731], [7.398, 9.168, 8.194], [4.244, 6.724, 16.197], [8.173, 10.294, 10.96], [4.541, 3.98, 9.986], [3.836, 0.393, 5.963], [2.869, 3.189, 7.193], [2.859, 6.858, 12.46], [0.127, 3.354, 7.497], [3.759, 7.519, 11.317], [7.943, 5.652, 5.914], [7.91, 9.407, 5.094], [10.423, 7.423, 12.597], [6.96, 10.434, 7.274], [2.877, 7.737, 9.945], [5.672, 6.67, 7.558], [6.789, 10.482, 5.653], [5.194, 10.15, 5.413], [2.948, 2.01, 9.8], [6.756, 0.044, 11.739], [5.534, 3.272, 6.319], [10.655, 8.829, 11.807], [0.074, 8.82, 5.617], [6.182, 8.06, 8.253], [6.534, 6.389, 6.226], [7.602, 4.289, 5.042], [2.514, 9.981, 5.711], [3.943, 3.288, 5.963], [2.249, 10.24, 9.416], [9.007, 8.393, 5.82], [5.106, 10.366, 11.526], [3.984, 0.674, 7.568], [2.973, 6.073, 6.132], [8.116, 2.613, 6.945], [3.692, 1.853, 5.209], [10.295, 3.087, 11.691], [1.892, 4.34, 9.258], [9.042, 3.619, 7.792], [3.614, 4.779, 5.309], [7.008, 1.477, 5.009], [4.924, 6.527, 10.786], [8.846, 6.849, 5.267], [2.587, 3.87, 11.718], [8.552, 4.852, 12.805], [8.65, 8.45, 7.418], [5.913, 5.393, 8.526], [3.536, 0.658, 9.127], [8.956, 1.075, 10.346], [9.036, 2.624, 10.795], [7.185, 4.209, 12.303], [5.546, 5.23, 10.077], [10.895, 8.422, 10.178], [6.88, 4.943, 10.896], [7.038, 2.917, 5.778], [7.802, 9.406, 9.69], [1.665, 5.462, 6.883], [4.506, 8.886, 11.828], [1.62, 5.749, 22.836], [2.761, 0.88, 15.228], [1.237, 4.04, 18.608], [9.26, 7.49, 20.827], [6.54, 0.495, 21.022], [10.322, 1.628, 14.301], [9.305, 2.238, 22.782], [5.437, 9.197, 19.258], [1.615, 2.249, 22.841], [6.424, 7.498, 18.523], [4.917, 4.07, 18.033], [8.875, 5.063, 16.524], [9.872, 3.645, 13.855], [1.613, 9.252, 22.842], [8.013, 3.99, 22.409], [9.616, 7.586, 18.587], [8.134, 1.27, 17.702], [9.774, 7.074, 16.678], [8.139, 6.179, 18.49], [7.394, 1.091, 14.692], [9.261, 3.988, 20.824], [9.305, 9.235, 22.788], [6.54, 3.995, 21.019], [2.762, 7.5, 22.413], [1.29, 0.497, 21.025], [1.044, 0.475, 18.5], [4.01, 7.506, 20.826], [10.92, 2.265, 19.27], [8.493, 3.431, 15.303], [9.26, 0.487, 20.829], [6.54, 7.498, 21.021], [4.991, 2.677, 16.456], [3.88, 0.983, 16.872], [1.288, 7.5, 21.026], [5.425, 2.246, 21.308], [8.011, 7.49, 22.412], [5.673, 2.258, 19.14], [1.492, 3.471, 14.291], [2.76, 0.5, 22.416], [9.31, 5.734, 22.782], [10.676, 2.244, 21.31], [5.736, 5.597, 19.195], [6.864, 2.243, 22.836], [4.056, 9.251, 22.786], [10.189, 5.414, 14.733], [3.054, 4.596, 18.295], [7.062, 2.169, 16.323], [9.52, 7.372, 14.532], [1.14, 2.149, 15.815], [2.327, 2.149, 17.574], [2.788, 6.728, 15.568], [6.865, 0.268, 18.767], [4.011, 3.998, 20.823], [4.061, 5.75, 22.777], [4.058, 2.253, 22.785], [10.678, 5.744, 21.31], [7.983, 8.931, 18.85], [5.78, 0.327, 17.093], [7.333, 3.954, 17.487], [10.674, 9.247, 21.314], [8.009, 0.49, 22.413], [5.193, 7.387, 14.934], [6.867, 5.744, 22.833], [5.428, 5.747, 21.304], [10.761, 5.775, 19.15], [1.29, 3.995, 21.025], [1.386, 9.718, 12.261], [10.832, 9.178, 19.146], [2.765, 3.997, 22.411], [5.423, 9.247, 21.312], [6.863, 9.243, 22.84], [4.011, 0.504, 20.83], [10.681, 3.824, 16.93], [4.549, 0.971, 12.529], [0.814, 5.586, 11.352], [9.245, 0.106, 14.975], [7.678, 6.145, 15.27], [2.843, 10.123, 18.056], [4.42, 7.498, 17.612], [2.34, 8.73, 14.313], [10.68, 0.614, 16.777], [7.684, 4.431, 19.354], [1.976, 1.561, 12.616], [3.55, 8.548, 18.961], [3.636, 4.823, 13.934], [6.335, 1.713, 13.164], [5.944, 3.767, 13.207], [4.91, 5.262, 16.367]]}, "run_times": ["melt and quench of 2 cells with the learned potential PET-MAD, 64 runs (160 atoms): 1,977 to 6,755 s each on 4 vCPUs (AMD EPYC, Intel Xeon).", "r²SCAN relaxation, 128 runs (160 atoms): 87 to 1,146 s each on 16 vCPUs (AMD EPYC, Intel Xeon).", "HSE06 single point, 4 runs (160 atoms): 406 to 487 s each on 16 vCPUs (AMD EPYC)."]}